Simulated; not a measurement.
{"formula": "SrHfF6", "space_group": "Cmme", "property": "effective masses", "method": {"name": "r²SCAN without spin–orbit coupling or phonons, as the bare bands' conductivity masses, averaged over each edge's carriers at 300 K", "program": "The DFT code and BoltzTraP2 26.3.1"}, "notes": ["A carrier's mass is the harmonic mean over directions.", "The distance to the next band is the least at one k-point, among the states within 0.1 eV of the edge.", "Coordinates of k are in the reciprocal axes of the conventional cell.", "The remaining notes are on the crystal's structure and ground state.", "The gap of a halide in r²SCAN is typically 25 to 35% too narrow, by our tests."], "caution": "Some of these results are doubtful; see the notes after them.", "structure": {"cell": {"a": 7.502, "b": 10.926, "c": 5.321}, "sites": [["Sr", "4g", 0, 0.25, 0.4527], ["Hf", "4a", 0.25, 0, 0], ["F", "8m", 0, 0.0756, 0.1535], ["F", "16o", 0.189, 0.1279, 0.7395]], "relaxed_in": "r²SCAN", "starting_structure": "a calculated one from the Open Quantum Materials Database"}, "values": {"electron_mass_mₑ": 9.0, "electron_masses_by_direction_mₑ": {"along a": 6.2, "along b": 7.0, "along c": 38}, "electron_density_of_states_mass_mₑ": 9.8, "effective_density_of_conduction_states_at_300_K_per_cm3": 7.7e+20, "conduction_bottom_at": "zone-boundary point k = (0, 1, 0)", "distance_to_the_next_conduction_band_eV": 0.08, "hole_mass_mₑ": 3.9, "hole_masses_by_direction_mₑ": {"along a": 2.4, "along c": 4.5, "along b": 7.9}, "hole_density_of_states_mass_mₑ": 4.5, "effective_density_of_valence_states_at_300_K_per_cm3": 2.4e+20, "valence_top_at": "zone-boundary point k = (0, 1, 0)", "distance_to_the_next_valence_band_eV": 0.0}, "ground_state": {"method": "r²SCAN", "program": "dft", "energy_above_hull_meV_per_atom": 0, "magnetic_order": "none"}, "notes_on_the_results": {"on_the_method": {"known_error": "We have no test on bands as narrow as its electrons' and holes', whose masses depend strongly on the functional, and whose real carriers often hop as small polarons."}}, "run_times": {"this_property": ["r²SCAN single point with band energies (16 atoms, 54 k-points, bands at 48 k-points): 17 s on 4 vCPUs (AMD EPYC).", "r²SCAN single point with band energies, 4 runs (16 atoms, 54 k-points): from 10 s (bands at 262 k-points) to 13 s (bands at 320 k-points) on 16 vCPUs (AMD EPYC), summing to 47 s.", "BoltzTraP2, band interpolation and Boltzmann transport (16 atoms, 11 bands, 557 irreducible k-points): 8 s on 4 vCPUs (Intel Xeon).", "Together these used 14 vCPU-minutes."]}}